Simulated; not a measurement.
{"formula": "SrIr4B4", "space_group": "P4_2/n", "property": "surface energy and work function", "of": {"face": "(1 3 0)", "termination": "B, with B at 0.18 Å and Ir at 0.42 Å beneath it as cut"}, "method": {"name": "r²SCAN on a slab", "program": "dft", "known_error": "In our r²SCAN tests, work functions were 0.2 eV too low on average and up to 0.7 (37 faces of 16 crystals), and five elements' mean surface energies within 21% of measurement; compounds' are untested."}, "notes": ["The surface stress is rough: in our test on one face of a metal, it went from 0.8 to 1.9 N/m with the mesh and the thickness.", "The cut breaks 14.6 Ir–Ir (2.84 to 2.93 Å), 12.5 Sr–B (2.92 to 3.16 Å), 12.5 Sr–Ir (3.20 to 3.25 Å), 8.3 Ir–B (2.11 to 2.13 Å) and 2.1 B–B (1.88 Å) bonds per nm², besides 8.3 Sr–B (3.44 Å) contacts, for the two new faces together.", "The slab is bare and stoichiometric. A learned potential (PET-OMat) chose its cut and starting positions, from which r²SCAN relaxed it. A reconstruction may have been missed, and no other thickness was tried.", "The values leave out spin–orbit coupling."], "values": {"surface_energy_J_per_m2": 1.54, "work_function_eV": 4.32, "tensile_surface_stress_averaged_over_directions_N_per_m": 1.2, "outer_atoms_move_out_from_slab_middle_A": {"B": -0.28}}, "structure": {"origin_choice": 2, "cell": {"a": 7.701, "c": 3.95}, "sites": [["Sr", "2a", 0.25, 0.25, 0.25], ["Ir", "8g", 0.0958, 0.6391, 0.146], ["B", "8g", 0.0291, 0.9077, 0.145]], "relaxed_in": "r²SCAN", "starting_structure": "a calculated one from the Alexandria database", "slab": {"atoms": 90, "thickness_A": 12.2, "surface_cell": {"a": 3.95, "b": 24.35, "gamma": 90.0}}}, "ground_state": {"method": "r²SCAN", "program": "dft", "energy_above_hull_meV_per_atom": 0, "magnetic_order": "none"}, "run_times": {"this_property": ["The learned potential PET-OMat, first guess at the structure, which DFT may not use (18 atoms): 8 s on 4 vCPUs (AMD EPYC).", "The learned potential PET-OMat, screening and relaxations of candidate slabs, 3 runs (at most 112 atoms): from 70 s (1 face) to 5.4 min (13 faces) on 16 vCPUs, summing to 7.9 min.", "r²SCAN relaxation in a fixed cell, 3 runs (cell with vacuum): from 2.2 min (72 atoms, 25 k-points, 6 steps) to 3.3 min (90 atoms, 20 k-points, 7 steps) on 16 vCPUs (AMD EPYC), summing to 8.1 min.", "r²SCAN single point, 4 runs: from 31 s (18 atoms, 1,134 k-points) to 2.6 min (72 atoms, 56 k-points, cell with vacuum) on 16 vCPUs (AMD EPYC), summing to 7.3 min.", "r²SCAN single point, 3 runs: from 2.4 min (18 atoms, 1,008 k-points) to 3.3 min (36 atoms, 504 k-points) on 4 vCPUs (Intel Xeon), summing to 8.3 min.", "r²SCAN relaxation in a fixed cell (72 atoms, 20 k-points, cell with vacuum, 7 steps): 2.6 min on 16 vCPUs (Intel Xeon).", "r²SCAN single point (72 atoms, 35 k-points, cell with vacuum): 1.9 min on 16 vCPUs (Intel Xeon).", "Together these used 8.0 vCPU-hours.", "These runs were for 4 cuts of its faces together."]}}